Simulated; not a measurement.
{"formula": "ZrTaRu2", "space_group": "Fm-3m", "property": "magnetic ordering temperature, exchange couplings and magnons", "method": {"name": "r²SCAN linear response, with a classical Monte Carlo", "program": "The DFT code and UppASD 6.0.2"}, "notes": ["The spins are turned slightly, with all the electrons free to relax, and the energy is mapped on E = −Σ J e·e over pairs of unit vectors, so a positive J favours parallel spins.", "The Curie–Weiss temperature is much rougher than an ordering temperature, and can have the wrong sign where couplings compete.", "A coupling's neighbours are the number of such pairs that an atom of its first site has, on average.", "The values leave out spin–orbit coupling."], "caution": "Some of these results are doubtful; see the notes after them.", "values": {"curie_temperature_K": 60, "mean_field_temperature_K": 71, "curie_weiss_temperature_K": 71, "model_keeps_the_order": true, "magnon_bandwidth_meV": 309, "mean_spins_with_what_they_induce_μB": {"Ru": 0.17}, "chief_couplings": [{"pair": "Ru–Ru", "distance_Å": 3.2, "neighbours": 6, "J_meV": 1.98}, {"pair": "Ru–Ru", "distance_Å": 4.53, "neighbours": 12, "J_meV": -0.07}, {"pair": "Ru–Ru", "distance_Å": 5.55, "neighbours": 4, "J_meV": -0.16}, {"pair": "Ru–Ru", "distance_Å": 5.55, "neighbours": 4, "J_meV": 0.03}, {"pair": "Ru–Ru", "distance_Å": 6.41, "neighbours": 6, "J_meV": 1.2}, {"pair": "Ru–Ru", "distance_Å": 7.16, "neighbours": 24, "J_meV": -0.05}, {"pair": "Ru–Ru", "distance_Å": 9.61, "neighbours": 6, "J_meV": 0.45}, {"pair": "Ru–Ru", "distance_Å": 9.61, "neighbours": 24, "J_meV": 0.01}, {"pair": "Ru–Ru", "distance_Å": 12.81, "neighbours": 6, "J_meV": 0.25}]}, "structure": {"cell": {"a": 6.407}, "sites": [["Zr", "4a", 0, 0, 0], ["Ta", "4b", 0.5, 0.5, 0.5], ["Ru", "8c", 0.25, 0.25, 0.25]], "relaxed_in": "r²SCAN", "starting_structure": "a calculated one from the Alexandria database"}, "ground_state": {"method": "r²SCAN", "program": "dft", "energy_above_hull_meV_per_atom": 57, "magnetic_order": "ferromagnetic", "kind_of_order_is_decided_in_this_method": false}, "notes_on_the_results": {"notes": ["No d or f shell in it has a moment of over 0.25 μB, so the model takes the atoms with the largest moments for its spins. Such moments needn't act as rigid spins, so its temperatures may be far off.", "In this calculation it is a metal.", "All of one atom's couplings add up to: Ru +18.3 meV. The model fades them out between 12 and 24 Å, and each sum is of the faded ones, though the chief couplings are given whole.", "In the model this order is stable against every small turn, so no spiral, canting or other order lies lower.", "Moments this small change their size as they turn, which the model leaves out, so the temperatures may be wrong by a factor of two or more. Couplings that oppose this order cancel 30% of those that favour it. The Monte Carlo's figure is sensitive to errors in that share.", "The magnons are from linear spin-wave theory without anisotropy, and the stiffness D of ħω = Dq² is 1090 meV Å². That is an exchange stiffness A of 2.2 pJ/m. But the long waves depend too much on distant couplings for that to be given as a value. The higher magnons would be broadened by the electrons' spin flips. The model holds these small moments at a fixed size, so its magnons may be far off.", "The response is on a k-mesh of 1,331 points, with a smearing of 0.1 eV.", "A metal's distant couplings converge slowly. In our test on 142 metals of up to 16 atoms, by the force theorem, a k-mesh 1.5 times as fine, with the couplings faded out by 36 Å, changed the mean-field temperature by a median 1%. It changed those stiffnesses and magnon speeds that we would give as values by a median 3%, and one in ten by over 14%, and it reversed the order's stability against small turns in 9 of the metals.", "The remaining notes are on the crystal's structure and ground state.", "The magnetic order is undecided, since the lowest states are too close to rank with confidence. DFT often gives a metal weak moments that the real one lacks, so this one's may not be real."]}, "run_times": {"this_property": ["r²SCAN single point (4 atoms, 6×6×6 k-mesh, spin-polarised, light settings): 6 s on 4 vCPUs (Intel Xeon).", "r²SCAN single point with exchange couplings (4 atoms, 11×11×11 k-mesh, spin-polarised): 5.0 min on 4 vCPUs (Intel Xeon).", "UppASD, classical Heisenberg Monte Carlo temperature scan with the model's ground state and spin waves (2 spins and 1,790 couplings per cell, supercells of some thousands of spins): 4.4 min on 4 vCPUs (Intel Xeon).", "Together these used 38 vCPU-minutes."]}}